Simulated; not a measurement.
{"formula": "Sc6As3P2S", "space_group": "C2/m", "property": "electric field gradients and quadrupole couplings", "method": {"name": "r²SCAN", "program": "dft", "known_error": "In our tests on 74 crystals, 83 quadrupole couplings of various elements lay typically 10% from the measured ones, and within 25% four times in five, though small ones can be far off."}, "notes": ["The gradients are for atoms at rest. Vzz is the tensor's principal value of largest size. A coupling is the size of eQVzz/h, for the isotope's tabulated quadrupole moment Q (Stone, IAEA, INDC(NDS)-0833, 2021). A site's number counts its element's sites in the structure's order."], "caution": "Some of these results are doubtful; see the notes after them.", "structure": {"cell": {"a": 16.575, "b": 3.803, "c": 7.615, "beta": 103.27}, "sites": [["Sc", "4i", 0.167, 0, 0.5891], ["Sc", "4i", 0.1687, 0, 0.0791], ["Sc", "4i", 0.4979, 0, 0.2483], ["As", "2a", 0, 0, 0], ["As", "4i", 0.3346, 0, 0.666], ["P", "4i", 0.334, 0, 0.1681], ["S", "2c", 0, 0, 0.5]], "relaxed_in": "r²SCAN", "starting_structure": "a calculated one from the Alexandria database"}, "values": {"sites": {"Sc1": {"Vzz_1e21_V_per_m2": 1.67, "asymmetry": 0.02, "isotope": "45Sc", "quadrupole_coupling_size_MHz": 8.89, "highest_NQR_line_MHz": 1.9}, "Sc2": {"Vzz_1e21_V_per_m2": 0.06, "asymmetry": 0.27, "isotope": "45Sc", "quadrupole_coupling_size_MHz": 0.331, "highest_NQR_line_MHz": 0.07}, "Sc3": {"Vzz_1e21_V_per_m2": -1.88, "asymmetry": 0.09, "isotope": "45Sc", "quadrupole_coupling_size_MHz": 9.99, "highest_NQR_line_MHz": 2.14}, "As1": {"Vzz_1e21_V_per_m2": 0.6, "asymmetry": 0.57, "Vzz_axis": "towards a neighbouring Sc", "isotope": "75As", "quadrupole_coupling_size_MHz": 4.53, "highest_NQR_line_MHz": 2.39}, "As2": {"Vzz_1e21_V_per_m2": -0.48, "asymmetry": 0.76, "Vzz_axis": "at 17° to its shortest bond (to Sc)", "isotope": "75As", "quadrupole_coupling_size_MHz": 3.63, "highest_NQR_line_MHz": 1.98}, "P": {"Vzz_1e21_V_per_m2": -0.23, "asymmetry": 0.53}, "S": {"Vzz_1e21_V_per_m2": -0.7, "asymmetry": 0.81, "isotope": "33S", "quadrupole_coupling_size_MHz": 1.18, "highest_NQR_line_MHz": 0.652}}}, "ground_state": {"method": "r²SCAN", "program": "dft", "energy_above_hull_meV_per_atom": 7, "magnetic_order": "none"}, "notes_on_the_results": {"notes": ["At As2, a coarser mesh of k-points changes the gradient by 5%.", "By Löwdin's projections, As1's p orbital along the axis of Vzz holds 1.38 electrons, and the two across it 1.38 each on average; As2's p orbital along the axis of Vzz holds 1.39 electrons, and the two across it 1.39 each on average. These counts move charge from anions to cations, so they compare only between sites with like neighbours, and to about 0.03 electron. In our tests an imbalance of under 0.2 electron followed the gradient poorly.", "At Sc1, Sc2, Sc3, P and S, a coarser mesh of k-points may change the gradient by up to a quarter, or by 0.04 × 10²¹ V/m² where it is small.", "Where the asymmetry is near 1, Vzz's sign and axis say little."]}, "run_times": {"this_property": ["r²SCAN single point with electric field gradients, 2 runs (12 atoms): 16 s (972 k-points) and 16 s (450 k-points) on 16 vCPUs (AMD EPYC).", "r²SCAN single point (12 atoms, 450 k-points): 22 s on 16 vCPUs (AMD EPYC).", "Together these used 14 vCPU-minutes."]}}